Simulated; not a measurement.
{"formula": "MnGeF6", "space_group": "Fm-3m", "property": "electronic permittivity and Born charges", "method": {"name": "HSE06 perturbation theory, with the ions held, on the structure from r²SCAN+U (U = 1.7 eV on Mn), in its magnetic order and averaged over that order's domains", "program": "dft", "known_error": "In our tests of HSE06 on 15 magnetic insulators, beside four in which it gave no value or didn't finish, the electronic permittivity was typically 6% from the measured one, and no crystal's mean error was much over 10%, except in two compounds of Eu, whose values were 20 and 51% too high."}, "notes": ["The indices and the reflectance, at normal incidence, hold well below the gap and above the vibrations, and the polarisability is by Clausius and Mossotti's relation.", "Tensors have x along a and y in the plane of a and b, and a Born tensor is that of the atom at its site's listed position, with a row for each direction of the field.", "The remaining notes are on the crystal's structure and ground state.", "In our tests on five chlorides and bromides, the gap in r²SCAN with a U was up to 1.5 eV too narrow. We have tested no fluoride, whose gap may be several eV too narrow.", "r²SCAN+U can choose the wrong magnetic order, or give one to a crystal that really has none."], "caution": "Some of these results are doubtful; see the notes after them.", "values": {"electronic_permittivity": 1.97, "refractive_index": 1.4, "principal_refractive_indices": [1.405, 1.405, 1.405], "birefringence": 0.0, "reflectance_below_the_gap": 0.028, "electronic_polarisability_Å3_per_formula_unit": 6.95, "electronic_permittivity_tensor": [[1.97, 0, 0], [0, 1.97, 0], [0, 0, 1.97]], "born_charges_e": [{"site": "Mn", "mean": 2.49}, {"site": "Ge", "mean": 3.82}, {"site": "F", "mean": -1.05, "tensor": [[-1.85, 0, 0], [0, -0.66, 0], [0, 0, -0.66]]}]}, "structure": {"cell": {"a": 7.803}, "sites": [["Mn", "4a", 0, 0, 0], ["Ge", "4b", 0.5, 0.5, 0.5], ["F", "24e", 0.2696, 0, 0]], "relaxed_in": "r²SCAN+U (U = 1.7 eV on Mn)", "starting_structure": "a calculated one, made by putting other elements into a structure from the Materials Project or the Crystallography Open Database and relaxing it with the learned potential PET-OMat"}, "ground_state": {"method": "r²SCAN+U", "program": "dft", "energy_above_hull_meV_per_atom": 17, "magnetic_order": "antiferromagnetic"}, "notes_on_the_results": {"notes": ["The structure's stability wasn't tested in HSE06. In r²SCAN+U a vibration at Γ is imaginary, at 56i cm⁻¹.", "The remaining notes are on the crystal's structure and ground state.", "The crystal lies 17 meV per atom above another structure of this formula, one built by analogy with a form of MnSnF₆, in space group R-3."]}, "run_times": {"this_property": ["HSE06 single point (16 atoms, 18 k-points, spin-polarised): 13 s on 16 vCPUs (AMD EPYC).", "HSE06 DFPT permittivity and Born charges with their ground state (16 atoms, 18 k-points, further k-points of its own for the field's response, spin-polarised): 62 s on 32 vCPUs (AMD EPYC).", "Together these used 37 vCPU-minutes."]}}